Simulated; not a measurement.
{"formula": "La2NiCuC", "space_group": "P4/mmm", "property": "orbital make-up of the electronic states", "method": {"name": "r²SCAN, with Löwdin's projections of the states", "program": "our DFT code", "known_error": "In our tests on 61 crystals, our DFT code and VASP agreed within 0.05 eV on a centre and 1 point on a share nine times in ten, but another choice of orbitals often changes a share by 10 to 60% of itself, and typically moves a centre by 0.1 eV, or by 0.3 for an early metal's d and 0.7 for a metal's p."}, "notes": ["Our DFT code projects the states on free atoms' orbitals, made orthogonal by Löwdin's method, and our own script averages over energy, so counts and shares are approximate.", "A shell's centre is the mean energy of the middle 80% of its filled states, over all its element's atoms, and its marks are the means around their 10% and 90% points. Its count includes its share of the bonds, so a formally empty shell has one too.", "Energies are from the Fermi level, and states are counted down to −12 eV, or −17 for La 5d and C 2p. A shell may have gaps between its marks, so its centre is a mean and needn't be a level. Weight in a distant band can pull a mark far out, and the centre too.", "Densities of states are of both spins, and are converged to about 5%, except beside narrow peaks and in dips. Those at the Fermi level are averaged over about 0.1 eV, so beside a steep edge they take in its tail.", "The rest of the states lies in shells that aren't named, such as most elements' outer s, or in no orbital, as between the atoms. Most metals' empty p shells aren't projected on, so their neighbours' counts and shares take in part of that weight.", "The d shell of La is wide enough to take in part of the neighbours' states, so its weight in the filled states and at the Fermi level can be too high.", "The f shell of La is empty in the free atom, so its count is mixed in from other states, and its weight in the filled states and at the Fermi level depends much on the projection."], "structure": {"cell": {"a": 5.33, "c": 3.617}, "sites": [["La", "2e", 0, 0.5, 0.5], ["Ni", "1a", 0, 0, 0], ["Cu", "1c", 0.5, 0.5, 0], ["C", "1b", 0, 0, 0.5]], "relaxed_in": "r²SCAN", "starting_structure": "a calculated one from the Alexandria database"}, "values": {"filled_shells": {"La 5d": {"electrons_per_atom": 2.2, "centre_eV": -2.23, "lower_mark_eV": -5.7, "upper_mark_eV": -0.3}, "La 4f": {"electrons_per_atom": 0.2, "centre_eV": -1.95, "lower_mark_eV": -4.6, "upper_mark_eV": -0.2}, "Ni 3d": {"electrons_per_atom": 8.6, "centre_eV": -2.58, "lower_mark_eV": -4.3, "upper_mark_eV": -1.5}, "Cu 3d": {"electrons_per_atom": 9.7, "centre_eV": -3.02, "lower_mark_eV": -3.3, "upper_mark_eV": -2.6}, "C 2p": {"electrons_per_atom": 3.3, "centre_eV": -3.23, "lower_mark_eV": -5.4, "upper_mark_eV": -1.1}}, "states_at_the_fermi_level_per_eV_per_atom": 0.83, "mean_states_per_eV_per_atom_in_ranges_from_the_fermi_level": {"−1.5 to 0 eV": 0.52, "−0.3 to 0 eV": 0.57, "0 to 0.3 eV": 0.94, "0 to 1.5 eV": 0.87}, "shares_at_the_fermi_level_percent": {"La 5d": 51, "Ni 3d": 17, "C 2p": 7, "La 4f": 5, "Cu 3d": 3, "the rest": 16}, "states_at_the_fermi_level_per_eV_per_atom_of_its_element": {"La 5d": 1.05, "La 4f": 0.11, "Ni 3d": 0.72, "Cu 3d": 0.11, "C 2p": 0.3}}, "ground_state": {"method": "r²SCAN", "program": "our DFT code", "energy_above_hull_meV_per_atom": 58, "magnetic_order": "none"}, "notes_on_the_results": {"notes": ["Within 1.5 eV of the Fermi level the density of states, per eV and atom and averaged over about 0.1 eV, is highest (1.02) at +0.40 eV. Within 1.5 eV of the Fermi level it is lowest (0.40) at −0.30 eV."]}, "run_times": {"this_property": ["Our DFT code, r²SCAN single point with density of states (5 atoms, 490 k-points, 3,042-point k-mesh for the density of states): 33 s on 4 vCPUs (AMD EPYC)."]}}